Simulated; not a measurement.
{"formula": "KNa2P", "space_group": "Pmmn", "property": "spin–orbit splittings at the band edges", "method": {"name": "r²SCAN with spin–orbit coupling", "program": "dft", "known_error": "In our tests on 11 semiconductors with no atom heavier than tellurium, r²SCAN's split-off energies were typically 5% under the measured ones (in Carrier and Wei, arXiv:cond-mat/0403409), while its gaps are usually too narrow, and its spin splittings have had only one test against measurement (Sakano et al., arXiv:1205.3005)."}, "notes": ["The bands, and so the gap, were made self-consistent with spin–orbit coupling, with no atom moved.", "The crystal has an inversion, which with time reversal keeps every level twofold, so no band's spins are split."], "caution": "The crystal's structure or ground state is in some doubt; see the notes after the results.", "structure": {"origin_choice": 2, "cell": {"a": 4.912, "b": 6.455, "c": 6.925}, "sites": [["K", "2a", 0.25, 0.25, 0.0661], ["Na", "4e", 0.25, 0.023, 0.6186], ["P", "2b", 0.25, 0.75, 0.2835]], "relaxed_in": "r²SCAN+rVV10", "starting_structure": "a calculated one from the Alexandria database"}, "values": {"r²SCAN_gap_without_the_coupling_eV": 0.77, "r²SCAN_gap_with_the_coupling_eV": 0.77, "valence_top_at": "Γ", "conduction_bottom_at": "Γ", "valence_spin_splitting_meV": 0, "valence_spin_splitting_coefficient_α_eV_Å": 0, "conduction_spin_splitting_meV": 0, "conduction_spin_splitting_coefficient_α_eV_Å": 0}, "ground_state": {"method": "r²SCAN+rVV10", "program": "dft", "energy_above_hull_meV_per_atom": 27, "magnetic_order": "none"}, "notes_on_the_results": {"notes": ["Without the coupling, neither edge is a threefold level that lies clear of the other bands, so no split-off energy is given.", "The remaining notes are on the crystal's structure and ground state.", "Another structure of this formula, one built by analogy with a form of KNa₂Sb, in space group Fm-3m, lies 11 meV per atom below the crystal.", "At its size, the gap in r²SCAN+rVV10 is typically 20 to 40% too narrow, by our tests, and can be under half the real one."]}, "run_times": {"this_property": ["r²SCAN single point, 2 runs (8 atoms): 4 s (48 k-points) and 15 s (180 k-points) on 4 vCPUs.", "r²SCAN single point with band energies (8 atoms, 120 k-points, bands at 130 k-points): 7 s on 16 vCPUs (AMD EPYC).", "r²SCAN single point with band energies, 2 runs (8 atoms, 120 k-points): 6 s (bands at 8 k-points) and 7 s (bands at 23 k-points) on 4 vCPUs (AMD EPYC).", "r²SCAN+SOC single point with band energies (8 atoms, 72 k-points, with a search for the band edges over many further k-points): 8 s on 16 vCPUs (Intel Xeon).", "Together these used 6.1 vCPU-minutes."]}}